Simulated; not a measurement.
{"formula": "FeClF6", "space_group": "P2_1", "property": "magnetic ordering temperature, exchange couplings and magnons", "method": {"name": "r²SCAN+U+rVV10 (U = 2.5 eV on Fe) fit to collinear orders' energies, with a classical Monte Carlo", "program": "The DFT code and UppASD 6.0.2", "known_error": "On oxides and fluorides with a U it was mostly too low, and came within a quarter of the measured ordering temperature for 7 of 9 in our first test but only 1 of 11 in a second, where it gave 0.1 to 2 times the measured one, and it was far too high for a ferromagnetic iodide."}, "notes": ["These values belong to the calculated collinear order, which may well not be the real one, and another order would have others.", "The couplings are from the energies of collinear orders, with the relaxed crystal held. 15 runs were made, in cells of up to 32 atoms. The k-meshes have 20 to 40 points.", "The magnons are from linear spin-wave theory without anisotropy.", "The Curie–Weiss temperature is much rougher than an ordering temperature, and can have the wrong sign where couplings compete.", "A coupling's neighbours are the number of such pairs that an atom of its first site has, on average.", "With the same couplings, quantum spins S would have mean-field and Curie–Weiss temperatures (S + 1)/S times as large as these classical ones.", "With a U the couplings and magnons may still be too strong. Classical spins order too low, which can hide that in the temperature.", "The remaining notes are on the crystal's structure and ground state.", "In our tests on five chlorides and bromides, the gap in r²SCAN with a U was up to 1.5 eV too narrow. We have tested no fluoride, whose gap may be several eV too narrow.", "r²SCAN+U+rVV10 can choose the wrong magnetic order, or give one to a crystal that really has none."], "caution": "Some of these results are doubtful; see the notes after them.", "values": {"neel_temperature_K": 120, "mean_field_temperature_K": 302, "curie_weiss_temperature_K": -315, "model_keeps_the_order": true, "magnon_bandwidth_meV": 31, "fastest_magnon_speed_km_per_s": 11, "slowest_magnon_speed_km_per_s": 0.24, "mean_spins_with_what_they_induce_μB": {"Fe": 5.0}, "chief_couplings": [{"pair": "Fe–Fe", "distance_Å": 3.6, "neighbours": 2, "spins": "opposed", "J_meV": -20.5}, {"pair": "Fe–Fe", "distance_Å": 3.62, "neighbours": 2, "spins": "opposed", "J_meV": -19.4}, {"pair": "Fe–Fe", "distance_Å": 4.62, "neighbours": 2, "spins": "parallel", "J_meV": -0.29}, {"pair": "Fe–Fe", "distance_Å": 4.76, "neighbours": 2, "spins": "parallel", "J_meV": -0.1}, {"pair": "Fe–Fe", "distance_Å": 6.64, "neighbours": 2, "spins": "parallel", "J_meV": -0.47}, {"pair": "Fe–Fe", "distance_Å": 9.25, "neighbours": 2, "spins": "opposed", "J_meV": 0.0}]}, "structure": {"cell": {"a": 4.764, "b": 4.624, "c": 10.783, "beta": 106.25}, "sites": [["Fe", "2a", 0.208, 0, 0.4314], ["Cl", "2a", -0.0628, 0.4432, 0.1747], ["F", "2a", -0.0601, 0.7844, 0.2964], ["F", "2a", -0.0745, 0.1753, 0.0727], ["F", "2a", 0.1022, 0.7638, 0.56], ["F", "2a", 0.3466, 0.101, 0.9251], ["F", "2a", 0.2861, 0.2368, 0.2961], ["F", "2a", 0.475, 0.2375, 0.5607]], "relaxed_in": "r²SCAN+U+rVV10 (U = 2.5 eV on Fe)", "starting_structure": "a guess, made by putting other elements into another crystal's structure, and relaxing or resizing it with learned potentials"}, "ground_state": {"method": "r²SCAN+U+rVV10", "program": "dft", "energy_above_hull_meV_per_atom": 30, "magnetic_order": "antiferromagnetic"}, "notes_on_the_results": {"notes": ["They are fitted to E = −Σ J e·e over pairs of unit vectors, so a positive J favours parallel spins. There are 6 couplings, out to 9.2 Å, which take in those of longer bonds. The fit has no separate term for 3 bonds within that reach, the shortest at 6.64 Å, so their couplings are either missing or taken in by others. The fit misses the energies by 0.00 meV per spin, where those energies span 80 meV per spin.", "All of one atom's couplings add up to: Fe +78.1 meV. In such a sum each counts as positive where it favours this order. In the model, parallel spins lie 80 meV per spin above this order, with the structure held.", "In the model this order is stable against every small turn, so no spiral, canting or other order lies lower.", "In one direction its order has next to no stiffness, since its layers or chains are hardly coupled or since couplings cancel, and a lone layer or chain of such spins never quite orders. So the Monte Carlo's figure is only an estimate: the temperature at which the order spreads across the finite sample that was simulated, or across one of its layers. Whether and where the real crystal orders would depend on its anisotropy and on quantum fluctuations, which are left out.", "The remaining notes are on the crystal's structure and ground state.", "The crystal's relaxation moved far from the starting structure."]}, "run_times": {"this_property": ["r²SCAN+U+rVV10 single point, 14 runs (spin-polarised): from 6 s (16 atoms, 40 k-points) to 22 s (32 atoms, 20 k-points) on 16 vCPUs, summing to 2.2 min.", "r²SCAN+U+rVV10 single point (16 atoms, 40 k-points, spin-polarised): 33 s on 4 vCPUs (Intel Xeon).", "UppASD, classical Heisenberg Monte Carlo temperature scan with the model's ground state and spin waves (2 spins and 12 couplings per cell, supercells of some thousands of spins): 20 s on 16 vCPUs (Intel Xeon).", "Together these used 44 vCPU-minutes."]}}